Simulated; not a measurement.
{"formula": "BiIn2WO8", "space_group": "Cmmm", "property": "relaxed structure and formation energy", "method": {"name": "r²SCAN", "program": "dft", "known_error": "On oxides and halides in our tests, it missed measured formation enthalpies by 0.07 eV per atom and volumes by 1% on average. Its competing phases and elements may have used any of our builds. Put on one zero, their energies agreed within 0.13 meV per atom in nine of ten, but about one magnetic run in fifty ended in another state."}, "notes": ["A learned potential took the relaxation's first steps, and DFT finished it. No distortion of lower symmetry was looked for, except any that an order of spins or orbitals brings, so the crystal may be unstable against one.", "The values with spin–orbit coupling rest on a further run, with no atom moved. All the others leave it out. In our tests on four compounds of Pb, formation energies lay 0.12 eV per atom below measured enthalpies on average without the coupling, and 0.03 below with it.", "The hull is built from a list of measured and predicted phases of these elements, in the same method. Most of those were relaxed by a learned potential and then loosely by DFT, which in a few left the potential's cell as it was.", "In our tests the cohesive energies of 22 transition metals missed by 0.4 eV per atom on average, and a compound carries its elements' errors in proportion.", "Without spin–orbit coupling, which lowers free atoms of Tl, Pb, Bi and Po, the cohesive energy is too high.", "The states at the Fermi level are averaged over about 0.1 eV.", "A label such as O1 counts that element's sites, in the structure's order.", "Our list of phases has no other structure of this formula, so none was compared."], "values": {"formation_energy_eV_per_atom": -1.782, "energy_above_hull_meV_per_atom": 70, "cohesive_energy_eV_per_atom": 4.93, "band_gap_eV": 0.0, "states_at_fermi_level_per_eV_per_atom": 0.12, "unenhanced_sommerfeld_coefficient_mJ_per_K2_per_mol_of_atoms": 0.29, "density_g_per_cm3": 7.99, "volume_Å3_per_atom": 13.0, "magnetic_order": "none", "formation_energy_with_spin_orbit_eV_per_atom": -1.734, "band_gap_with_spin_orbit_eV": 0.0, "states_at_fermi_level_with_spin_orbit_per_eV_per_atom": 0.12, "dimensions_of_bonding": 3, "is_polar": false, "nearest_neighbours_Å": {"W–O": 1.93, "Bi–O": 2.12, "In–O": 2.13}, "neighbours": {"Bi": "6 O (2 at 2.12 and 4 at 2.29 Å) [BiO₆ octahedron, angles 69 to 111°]", "In": "6 O (2 at 2.13, 2 at 2.16 and 2 at 2.19 Å) [InO₆ octahedron, angles 73 to 101°]", "W": "6 O at 1.93 Å [WO₆ octahedron, angles 85 to 95°]", "O1": "1 Bi at 2.12 Å and 2 In at 2.13 Å", "O2": "1 W at 1.93 Å and 2 In at 2.16 Å", "O3": "1 W at 1.93 Å, 1 In at 2.19 Å and 1 Bi at 2.29 Å"}, "shortest_distances_of_other_pairs_Å": {"In–In": 3.18, "Bi–W": 3.31, "In–W": 3.75, "Bi–In": 3.8}, "lowest_mixture_of_other_formulas": [{"formula": "Bi2W2O9", "space_group": "Pbcn", "share_of_atoms": 0.542, "formation_energy_eV_per_atom": -1.993, "structure_is_from": "the Materials Project"}, {"formula": "In2O3", "space_group": "Ia-3", "share_of_atoms": 0.417, "formation_energy_eV_per_atom": -1.851, "structure_is_from": "the Materials Project"}, {"formula": "O2", "space_group": "C2/m", "share_of_atoms": 0.042, "formation_energy_eV_per_atom": -0.028, "structure_is_from": "the Materials Project"}], "energy_above_that_mixture_meV_per_atom": 70}, "structure": {"cell": {"a": 6.783, "b": 6.955, "c": 6.613}, "sites": [["Bi", "2a", 0, 0, 0], ["In", "4l", 0, 0.5, 0.2593], ["W", "2d", 0, 0, 0.5], ["O", "4g", 0.3132, 0, 0], ["O", "4h", 0.2848, 0, 0.5], ["O", "8n", 0, 0.1865, 0.2846]], "relaxed_in": "r²SCAN", "before_relaxation": {"source": "a calculated one from the Alexandria database", "space_group": "Cmmm", "cell": {"a": 6.881, "b": 7.083, "c": 6.705}, "sites": [["Bi", "2a", 0, 0, 0], ["In", "4l", 0, 0.5, 0.259], ["W", "2d", 0, 0, 0.5], ["O", "4g", 0.3147, 0, 0], ["O", "4h", 0.2867, 0, 0.5], ["O", "8n", 0, 0.1862, 0.2842]]}}, "notes_on_the_results": {"notes": ["Through its 6 O, Bi shares edges with 2 W, and corners with 8 In. Through its 6 O, In shares edges with 2 In, and corners with 4 Bi and 4 W. Through its 6 O, W shares edges with 2 Bi, and corners with 8 In.", "The formation energy is relative to rhombohedral Bi, tetragonal In, bcc W and O₂ molecules.", "No lower state came from starting with parallel spins.", "Its Fermi level lies about 1.0 eV below a gap of about 0.8 eV, with 1 hole between them for every 12 atoms."]}, "run_times": {"relaxation_and_ground_state": ["The learned potential PET-MAD, first guess at the structure, which DFT may not use (12 atoms): 18 s on 4 vCPUs (Intel Xeon).", "r²SCAN single point, 5 runs (12 atoms): from 6 s (72 k-points, spin-polarised) to 15 s (576 k-points) on 4 vCPUs (AMD EPYC), summing to 42 s.", "r²SCAN relaxation (12 atoms, 256 k-points, 6 steps): 13 s on 16 vCPUs (Intel Xeon).", "r²SCAN single point with band energies (12 atoms, 300 k-points, bands at 244 k-points): 10 s on 16 vCPUs (Intel Xeon).", "r²SCAN single point with density of states (12 atoms, 108 k-points, 864-point k-mesh for the density of states): 8 s on 16 vCPUs (AMD EPYC).", "r²SCAN+SOC single point with density of states (12 atoms, 108 k-points, 864-point k-mesh for the density of states): 30 s on 16 vCPUs (Intel Xeon).", "Together these used 20 vCPU-minutes."]}}